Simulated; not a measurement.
{"material": "amorphous Zr₇₇Nb₂₃ oxide", "family": "optical oxide films and glasses", "design": {"base": "Zr", "second": "Nb", "second_percent": 23, "third": null, "third_percent": 0, "fourth": null, "fourth_percent": 0}, "nominal_atomic_percent": {"Nb": 7.38, "O": 67.9, "Zr": 24.72}, "method": "One cell of this glass, which learned potentials quenched from the melt and DFT then relaxed. One cell's values scatter about the glass's. Springs kept the hot anions from pairing. So fast a quench leaves more disorder than a real glass has, and the composition may really crystallise or unmix. VASP then calculated the cells in r²SCAN+rVV10 at one k-point, without spin. A cell counts as relaxed if no force is over 0.15 eV/Å. A learned potential proposes how the ions follow a strain or a field, and directions in which it slides are pinned. That can leave one cell's modulus a fifth too high. The moduli are Voigt's averages, an upper bound. Neighbours are counted within 1.32 times the cation's usual distance to its three nearest anions, and their means are over the cations. The mean bond length averages each kind of bond's median. The formation energy is from the elements' crystals and molecules, whose runs had their own cutoff and k-meshes, with no correction. The electrons' responses are plain r²SCAN's. The spectrum is of independent electrons on a finer mesh, with the empty bands raised by HSE06's shift. Tauc's line is fitted where α is 30,000 to 200,000 per cm, and no gap is given where it ends well below the cells' lowest transitions. The index is at 633 nm, from ε∞ in a finite field, with that spectrum's dispersion.", "check_against_measurements": {"summary": "Against measurements on dense films and bulk glasses of oxides and oxynitrides, this method's mean error, and its root-mean-square error in a change, were: density 1% low and 5% (45 cases); Young's modulus 18% low and 21% (29 cases); index 1% high and 3% (34 cases); dielectric constant κ 3% low and 37% (76 cases); Tauc gap 13% low and 23% (31 cases, and 1 with no value). Over amorphous materials of all sorts, they were 1% high and 2% for 50 bond lengths, and 1% high and 13% for 53 coordination numbers. No formation energy or thermal conductivity was compared.", "properties": {"density": {"bar": "met", "least_change_taken_as_resolved": "12%"}, "Young's modulus": {"bar": "missed, with an error in a change of 21% (23% among films), against a bar of 11% and 64% for predicting no change", "least_change_taken_as_resolved": "26%"}, "refractive index": {"bar": "missed, with an error in a change of 4.1% among films, against a bar of 3.5% and 19% for predicting no change", "least_change_taken_as_resolved": "7%"}, "dielectric constant κ": {"bar": "missed, with an error in a change of 37% (45% among films), against a bar of 15% and 90% for predicting no change", "least_change_taken_as_resolved": "57%"}, "Tauc gap": {"bar": "missed, with an error in a change of 23%, against a bar of 9% and 39% for predicting no change", "least_change_taken_as_resolved": "26%"}, "mean bond length": {"bar": "missed, with an error in a change of 2.7% among films, against a bar of 2% and 22% for predicting no change", "least_change_taken_as_resolved": "4%"}, "mean coordination number": {"bar": "missed, with an error in a change of 13% (15% among films), against a bar of 10% and 69% for predicting no change", "least_change_taken_as_resolved": "17%"}}}, "known_limit": "In the comparison with measurements, five of nine films with much La or Zr had a calculated κ of 1.6 to 1.8 times the measured one, though two of LaLuO₃ had a third too little. So a rise in κ that comes from adding either may not be real.", "atoms_in_the_cell": {"Nb": 8, "O": 70, "Zr": 25}, "density_g_per_cm3": 5.203, "youngs_modulus_gpa": 115.726, "mean_coordination": 6.364, "mean_bond_length_angstrom": 2.096, "formation_energy_ev_per_atom": -3.438, "bulk_modulus_gpa": 106.185, "shear_modulus_gpa": 43.89, "failures": [], "structure_from_the_learned_potential": {"cubic_cell_side_angstrom": 10.983, "positions_angstrom": {"Nb": [[6.711, 2.456, 4.29], [8.279, 4.143, 8.213], [2.596, 10.349, 7.659], [3.093, 7.908, 4.229], [3.61, 1.639, 2.208], [9.632, 6.601, 1.942], [6.348, 9.853, 9.66], [5.876, 3.03, 10.784]], "O": [[6.261, 8.533, 8.271], [0.217, 7.225, 3.136], [10.214, 0.509, 9.615], [5.349, 5.764, 2.547], [1.588, 0.366, 6.387], [10.21, 4.872, 2.536], [4.116, 0.349, 7.877], [7.791, 6.338, 1.878], [9.4, 8.618, 1.916], [10.652, 10.579, 1.061], [6.799, 0.522, 8.642], [5.944, 1.428, 5.685], [1.753, 5.737, 1.309], [0.046, 2.675, 6.129], [9.136, 4.53, 6.519], [0.438, 0.386, 3.403], [7.708, 4.056, 3.504], [3.181, 1.356, 3.966], [4.233, 10.826, 1.948], [5.643, 5.071, 10.831], [6.724, 8.018, 10.642], [8.023, 10.583, 3.616], [5.548, 4.046, 4.691], [10.261, 9.212, 4.501], [2.766, 3.634, 2.345], [1.494, 8.831, 8.459], [1.66, 7.97, 5.494], [9.911, 8.52, 9.483], [1.576, 8.995, 0.469], [4.035, 3.295, 6.932], [6.523, 6.463, 6.016], [2.9, 6.027, 3.691], [8.902, 6.22, 4.334], [4.343, 9.251, 4.896], [6.78, 3.422, 7.493], [10.09, 5.112, 8.844], [3.73, 8.754, 7.411], [4.18, 6.12, 8.4], [4.74, 2.802, 9.339], [1.281, 3.211, 8.393], [4.653, 9.884, 10.355], [0.178, 3.198, 0.319], [9.339, 2.512, 8.431], [2.907, 4.268, 10.59], [2.21, 3.595, 4.732], [7.62, 5.986, 8.724], [4.416, 8.291, 2.595], [8.974, 1.421, 1.092], [1.649, 5.868, 9.02], [0.083, 6.741, 7.118], [4.322, 7.231, 0.326], [3.985, 6.816, 5.752], [5.986, 1.276, 3.072], [6.566, 7.928, 3.74], [0.204, 5.198, 5.013], [8.487, 2.127, 4.826], [0.118, 2.846, 3.368], [1.579, 0.262, 9.02], [6.734, 9.755, 5.677], [6.491, 1.337, 0.104], [4.864, 3.077, 1.402], [10.278, 6.357, 0.248], [9.791, 0.155, 6.831], [2.234, 9.139, 2.999], [2.286, 5.177, 6.794], [6.567, 9.574, 1.719], [8.012, 10.292, 10.558], [2.077, 1.262, 1.258], [7.687, 3.398, 10.103], [9.012, 8.18, 6.552]], "Zr": [[0.775, 4.986, 10.648], [1.299, 1.702, 4.731], [5.762, 6.606, 9.551], [3.729, 4.663, 5.357], [2.38, 7.165, 7.488], [5.901, 10.012, 3.603], [8.405, 1.365, 10.029], [0.345, 9.778, 10.051], [3.129, 4.22, 8.611], [8.758, 10.066, 5.565], [10.459, 7.261, 5.171], [9.514, 3.934, 4.434], [1.26, 4.815, 3.152], [8.432, 10.412, 1.621], [0.308, 4.58, 7.147], [6.836, 5.901, 4.121], [9.391, 7.134, 8.294], [3.479, 9.143, 1.008], [5.591, 8.178, 6.304], [0.035, 1.363, 7.863], [0.297, 9.409, 2.682], [6.102, 7.487, 1.622], [0.031, 1.682, 1.569], [3.801, 5.101, 1.286], [5.418, 1.846, 7.501]]}}, "structure_relaxed_by_dft": {"cubic_cell_side_angstrom": 10.977, "positions_angstrom": {"Nb": [[6.713, 2.446, 4.275], [8.28, 4.14, 8.207], [2.599, 10.342, 7.65], [3.116, 7.892, 4.216], [3.638, 1.633, 2.206], [9.617, 6.59, 1.962], [6.323, 9.856, 9.663], [5.883, 3.058, 10.784]], "O": [[6.252, 8.538, 8.267], [0.216, 7.208, 3.126], [10.209, 0.513, 9.61], [5.342, 5.76, 2.571], [1.606, 0.395, 6.383], [10.199, 4.85, 2.542], [4.116, 0.349, 7.902], [7.772, 6.322, 1.891], [9.385, 8.601, 1.927], [10.634, 10.568, 1.053], [6.804, 0.526, 8.641], [5.95, 1.424, 5.678], [1.739, 5.727, 1.318], [0.04, 2.691, 6.119], [9.126, 4.547, 6.512], [0.455, 0.38, 3.39], [7.715, 4.046, 3.514], [3.185, 1.347, 3.959], [4.224, 10.793, 1.976], [5.66, 5.095, 10.848], [6.71, 8.03, 10.633], [7.996, 10.584, 3.604], [5.554, 4.025, 4.693], [10.254, 9.215, 4.487], [2.752, 3.607, 2.34], [1.494, 8.829, 8.454], [1.663, 7.949, 5.485], [9.901, 8.521, 9.482], [1.562, 8.99, 0.485], [4.04, 3.295, 6.922], [6.529, 6.448, 6.017], [2.915, 6.009, 3.667], [8.911, 6.241, 4.307], [4.334, 9.25, 4.908], [6.775, 3.425, 7.493], [10.078, 5.11, 8.836], [3.728, 8.747, 7.405], [4.178, 6.118, 8.393], [4.739, 2.827, 9.336], [1.283, 3.215, 8.389], [4.621, 9.87, 10.35], [0.178, 3.19, 0.306], [9.329, 2.507, 8.413], [2.902, 4.281, 10.588], [2.214, 3.594, 4.736], [7.609, 5.982, 8.731], [4.42, 8.279, 2.613], [8.974, 1.415, 1.085], [1.64, 5.862, 9.002], [0.08, 6.747, 7.119], [4.313, 7.228, 0.346], [3.994, 6.807, 5.736], [5.949, 1.279, 3.054], [6.56, 7.927, 3.747], [0.212, 5.201, 5.013], [8.489, 2.109, 4.822], [0.122, 2.836, 3.365], [1.581, 0.254, 9.014], [6.725, 9.753, 5.676], [6.463, 1.349, 0.101], [4.868, 3.099, 1.408], [10.263, 6.341, 0.267], [9.802, 0.161, 6.82], [2.226, 9.102, 3.006], [2.29, 5.176, 6.78], [6.549, 9.56, 1.711], [7.99, 10.299, 10.556], [2.101, 1.247, 1.248], [7.693, 3.406, 10.096], [9.011, 8.192, 6.541]], "Zr": [[0.767, 4.984, 10.631], [1.312, 1.702, 4.73], [5.759, 6.605, 9.541], [3.742, 4.669, 5.352], [2.374, 7.161, 7.482], [5.877, 10.007, 3.596], [8.402, 1.37, 10.023], [0.345, 9.779, 10.045], [3.129, 4.212, 8.604], [8.747, 10.081, 5.547], [10.467, 7.27, 5.17], [9.527, 3.918, 4.441], [1.249, 4.804, 3.154], [8.424, 10.396, 1.614], [0.314, 4.587, 7.137], [6.846, 5.893, 4.113], [9.37, 7.142, 8.283], [3.469, 9.123, 1.011], [5.602, 8.172, 6.303], [0.039, 1.367, 7.855], [0.297, 9.406, 2.672], [6.104, 7.477, 1.624], [0.051, 1.675, 1.558], [3.784, 5.093, 1.307], [5.416, 1.842, 7.499]]}}, "run_times": ["melt and quench on the learned potential PET-MAD-S 1.6 (with VASP's single points, to correct its pressure), 6 runs (96 to 103 atoms): 3,291 to 3,899 s each on 4 vCPUs (Intel Xeon).", "r²SCAN+rVV10 relaxation in VASP, 6 runs (96 to 103 atoms): 432 to 1,715 s each on 16 vCPUs (AMD EPYC, Intel Xeon).", "r²SCAN response to a field in VASP, 4 runs (96 to 103 atoms): 1,439 to 2,934 s each on 16 vCPUs (AMD EPYC, Intel Xeon).", "r²SCAN+rVV10 force constants in VASP, 4 runs (96 to 103 atoms): 438 to 722 s each on 16 vCPUs (AMD EPYC, Intel Xeon).", "r²SCAN+rVV10 elastic constants in VASP, 6 runs (96 to 103 atoms): 665 to 2,052 s each on 16 vCPUs (AMD EPYC, Intel Xeon).", "HSE06 levels in VASP, 4 runs (96 to 103 atoms): 177 to 449 s each on 16 vCPUs (AMD EPYC, Intel Xeon).", "r²SCAN optical spectrum in VASP, 4 runs (96 to 103 atoms): 866 to 1,188 s each on 16 vCPUs (AMD EPYC)."]}